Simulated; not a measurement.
{"formula": "Ni4S", "space_group": "P-42_1c", "property": "electric field gradients and quadrupole couplings", "method": {"name": "r²SCAN", "program": "our DFT code", "known_error": "In our tests on 74 crystals, 83 quadrupole couplings of various elements lay typically 10% from the measured ones, and within 25% four times in five, though small ones can be far off."}, "notes": ["The gradients are for atoms at rest. Vzz is the tensor's principal value of largest size. A coupling is the size of eQVzz/h, for the isotope's tabulated quadrupole moment Q (Stone, IAEA, INDC(NDS)-0833, 2021).", "The gradient at Ni is less sure than the known error says. In our repeats of gradients over 0.3 × 10²¹ V/m² that passed our other checks, our DFT code's and VASP's sizes differed by over a quarter at 17 of 48 sites of Ni and 12 of 44 of Ir, against 4% of all others."], "caution": "Some of these results are doubtful; see the notes after them.", "structure": {"cell": {"a": 4.644, "c": 5.047}, "sites": [["Ni", "8e", 0.1391, 0.2606, 0.3406], ["S", "2a", 0, 0, 0]], "relaxed_in": "r²SCAN", "starting_structure": "a calculated one from the Alexandria database"}, "values": {"sites": {"Ni": {"Vzz_1e21_V_per_m2": 4.87, "asymmetry": 0.15, "isotope": "61Ni", "quadrupole_coupling_size_MHz": 19.1, "highest_NQR_line_MHz": 9.57}, "S": {"Vzz_1e21_V_per_m2": 1.01, "asymmetry": 0.0, "Vzz_axis": "along c", "isotope": "33S", "quadrupole_coupling_size_MHz": 1.69, "highest_NQR_line_MHz": 0.844}}}, "ground_state": {"method": "r²SCAN", "program": "our DFT code", "energy_above_hull_meV_per_atom": 106, "magnetic_order": "none"}, "notes_on_the_results": {"notes": ["By Löwdin's projections, S's p orbital along the axis of Vzz holds 1.48 electrons, and the two across it 1.51 each on average. These counts move charge from anions to cations, so they compare only between sites with like neighbours, and to about 0.03 electron. In our tests an imbalance of under 0.2 electron followed the gradient poorly.", "At Ni, a coarser mesh of k-points may change the gradient by up to a quarter, or by 0.04 × 10²¹ V/m² where it is small."]}, "run_times": {"this_property": ["Our DFT code, r²SCAN single point with electric field gradients (10 atoms, 3,600 k-points): 33 s on 16 vCPUs (AMD EPYC).", "Our DFT code, r²SCAN single point with electric field gradients (10 atoms, 1,694 k-points): 54 s on 4 vCPUs (AMD EPYC).", "Our DFT code, r²SCAN single point (10 atoms, 810 k-points): 41 s on 4 vCPUs (AMD EPYC).", "Together these used 15 vCPU-minutes."]}}